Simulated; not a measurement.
{"formula": "MgHf2O5", "space_group": "Cmcm", "property": "point defect", "of": {"defect": "Mg vacancy"}, "method": {"name": "HSE06 supercell at one k-point, with the atoms held where r²SCAN left them after a search in PBEsol, and corrected for its size", "program": "VASP 6.6.1, with our DFT code for the band gap and the permittivities, and pydefect 0.10.1 for the correction", "known_error": "This sort of defect wasn't checked systematically, but donors' levels deeper than 0.1 eV were 0.3 eV from measured ones on average, and anion vacancies' 0.5 eV; it binds localised holes less deeply than our study in r²SCAN, by up to 2 eV in the widest gaps."}, "notes": ["Charges from +4 to −2 were calculated, in a supercell of 80 atoms whose images lie 10.3 Å apart. There, at one mean-value k-point, away from Γ, VASP relaxed 47 defect structures with PBEsol, and then, with r²SCAN, the best at each charge that the defect held. A relaxation stops, often at its first step in the second functional, once it is predicted to gain under 4 meV more in the first or 8 meV in the second, and that gain is counted. One that runs out of steps may have up to 50 meV left. The size correction (after Kumagai and Oba) uses a static permittivity of 11.0 to 13.0 by axis.", "VASP then ran HSE06 on six of the defect's structures and on the perfect cell, with the atoms held. Those are the states that were stable in r²SCAN or might become so, and the hybrid hasn't tested any other charge. The valence-band top is the perfect cell's highest level, moved by r²SCAN's step from its k-point to the true top, and the gap of 6.5 eV is HSE06's by our DFT code. These values leave out spin–orbit coupling, which hardly changes the ground state's gap.", "At a charge of 0 or above, the vacancy's holes can bond the anions around it in many ways. So further starting structures brought those anions together, or moved one towards the empty site. The most promising new structures, if any, were also relaxed in r²SCAN, and count where it finds them clearly lower. A still lower one isn't ruled out.", "Only the nearest neighbours are listed, so longer bonds may be left out.", "The remaining notes are on the crystal's structure and ground state.", "The gap in r²SCAN is typically 20 to 30% too narrow, by our tests."], "caution": "Some of these results are doubtful; see the notes after them.", "structure": {"cell": {"a": 3.953, "b": 10.297, "c": 10.407}, "sites": [["Mg", "4c", 0, 0.1854, 0.25], ["Hf", "8f", 0, 0.1369, 0.5684], ["O", "4c", 0, 0.7717, 0.25], ["O", "8f", 0, 0.0491, 0.1136], ["O", "8f", 0, 0.3063, 0.0672]], "relaxed_in": "r²SCAN", "starting_structure": "a guess, made by putting other elements into another crystal's structure, and relaxing or resizing it with learned potentials"}, "values": {"host_band_gap_eV": 6.45, "stable_charges": null, "transition_levels": [{"charges": "+3/+1", "above_valence_band_eV": null, "below_conduction_band_eV": null}, {"charges": "+1/-1", "above_valence_band_eV": null, "below_conduction_band_eV": null}, {"charges": "-1/-2", "above_valence_band_eV": 1.76, "below_conduction_band_eV": 4.69}]}, "ground_state": {"method": "r²SCAN", "program": "our DFT code", "energy_above_hull_meV_per_atom": 42, "magnetic_order": "none"}, "notes_on_the_results": {"notes": ["The study in r²SCAN has these doubts. The closed shell at a charge of +2 came out unstable beside a stable open one, from whose structure it wasn't started. So a lower form or spin of it may have been missed, and its energy and levels aren't settled. The closed shell at a charge of 0 came out unstable beside a stable open one, from whose structure it wasn't started. So a lower form or spin of it may have been missed, and its energy and levels aren't settled. With the Fermi level at the valence-band top, Hf on Mg's site and a distant vacancy of Hf together cost 1.3 eV less, so there this vacancy may turn into such a pair. By this method a hole also traps itself in the perfect crystal, by 0.79 eV, so no more than the rest of its depth binds it to the defect. The hybrid ran only on its structures, so a level beside a charge of +2 and 0 isn't settled here either.", "As the Fermi level rises through the gap, the defect's charge seems to go from +3 to +1, then −1, then −2. (+3/+1) isn't settled, and came out 0.58 eV above the valence-band top and 5.87 eV below the conduction-band bottom. It takes more than one electron at once (negative U), and there the charge +2 lies 0.14 eV higher. (+1/−1) isn't settled, and came out 1.74 eV above the valence-band top and 4.72 eV below the conduction-band bottom. It takes more than one electron at once, but there the charge 0 lies 0.09 eV higher, so near that a negative U isn't shown. (−1/−2) lies 1.76 eV above the valence-band top and 4.69 eV below the conduction-band bottom.", "Counting from the valence-band top, the study from r²SCAN's energies, in the same gap, has (+3/+1) at 0.59 eV; (+1/−1) unsettled at 1.28 eV; (−1/−2) at 2.25 eV. That study's energy at a charge of −1 isn't plain r²SCAN's, whose self-interaction tends to spread a carrier. The trapped hole's energy is taken from its orbital, as calculated in the same structure without that carrier. Not all of that study's levels are settled.", "At a charge of −2, its 6 nearest O (at first 2.00 to 2.27 Å away) move by 0.1 to 0.3 Å outwards. At a charge of −1, with one unpaired electron and 89% of the atoms' spin on two O, its 6 nearest O (at first 2.00 to 2.27 Å away) move by 0.1 to 0.3 Å outwards. At a charge of +1, with one unpaired electron and 97% of the atoms' spin on two O, its 6 nearest O (at first 2.00 to 2.27 Å away) move by up to 0.3 Å outwards and 0.3 Å inwards, and two O have formed a bond of 1.36 Å. At a charge of +3, with one unpaired electron and 93% of the atoms' spin on three O, one O atom nearby moves 2.5 Å, into the empty site, and then has 2 O at 1.38 Å.", "At a charge of +3, HSE06 leaves a force of 2.4 eV/Å, net of any in the perfect cell, on an atom, so that state might gain up to some tenths of an eV by relaxing. With self-interaction taken out, the study in r²SCAN traps a hole 2.25 eV from the valence-band top, at a charge of −1. Methods can differ by half an eV or more on such a carrier, even on one structure.", "HSE06 often makes so wide a gap too narrow, by a few tenths of an eV or, in the widest, by over 2 eV, so levels may lie further from one edge or both than is given, and one just inside the true gap may be missed."]}, "run_times": {"this_property": ["Our DFT code, r²SCAN single point (16 atoms, 48 k-points): 11 s on 4 vCPUs (AMD EPYC).", "Our DFT code, HSE06 single point with band energies (16 atoms, 24 k-points, bands at 2 k-points): 48 s on 16 vCPUs (AMD EPYC).", "Our DFT code, r²SCAN single point with band energies (16 atoms, 96 k-points, bands at 4 k-points): 11 s on 4 vCPUs (AMD EPYC).", "Our DFT code, r²SCAN DFPT Γ-point phonons, permittivity and Born charges with their ground state (16 atoms, 48 k-points, further k-points of its own for the field's response): 34 s on 16 vCPUs (AMD EPYC).", "pydefect, finite-size charge corrections, 57 runs: 2 to 4 s each on 4 vCPUs (AMD EPYC), summing to 2.6 min.", "Its runs, timed or not, include those on the perfect crystal, and the semilocal search for the defect's structures."]}}